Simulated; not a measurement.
{"formula": "Ca3ZnPu2N6", "space_group": "C2/m", "property": "relaxed structure and formation energy", "method": {"name": "r²SCAN", "program": "dft", "known_error": "On compounds of Pa to Cm in our tests, with or without rVV10, it missed over 50 measured formation enthalpies by 0.07 to 0.08 eV per atom and 147 volumes by 2.2% on average."}, "notes": ["A learned potential took the relaxation's first steps, and DFT finished it. No distortion of lower symmetry was looked for, except any that an order of spins or orbitals brings, so the crystal may be unstable against one.", "The values with spin–orbit coupling rest on a further run, with no atom moved and the spins started along c. All the others leave it out. With Pa to Cm we haven't tested the coupling's effect on the formation energy against measurement, and it can differ much between functionals and between programs.", "The hull is built from a list of measured and predicted phases of these elements, in the same method. Most of those were relaxed by a learned potential and then loosely by DFT, which in a few left the potential's cell as it was.", "In our tests the cohesive energies of Th to Cm missed by up to 1 eV per atom.", "The density takes Pu's mass number as 244.", "A label such as Ca1 counts that element's sites, in the structure's order.", "Our list of phases has no other structure of this formula, so none was compared.", "A partly filled 5f shell has several states in r²SCAN, and a calculation can end in one that is up to 0.1 eV per atom above the lowest, with another gap and another ranking of the magnetic orders.", "The moments on plutonium are the spins alone, without the orbital moment, which opposes the spin and is usually as large or larger. The real moments on plutonium, and their order, may be quite different, or they may vanish.", "Plutonium has no stable isotope, so this crystal is radioactive.", "With spin–orbit coupling a gap in r²SCAN is usually too narrow, so it needn't be nearer the real one than the gap without.", "r²SCAN can choose the wrong magnetic order, or give one to a crystal that really has none."], "caution": "Some of these results are doubtful; see the notes after them.", "structure": {"cell": {"a": 5.637, "b": 10.964, "c": 5.708, "beta": 100.72}, "sites": [["Ca", "2a", 0, 0, 0], ["Ca", "4g", 0, 0.346, 0], ["Zn", "2d", 0, 0.5, 0.5], ["Pu", "4h", 0, 0.1631, 0.5], ["N", "4i", 0.2675, 0, 0.7195], ["N", "8j", 0.2007, 0.1753, 0.261]], "relaxed_in": "r²SCAN", "before_relaxation": {"source": "a calculated one from the Alexandria database", "space_group": "C2/m", "cell": {"a": 5.651, "b": 10.87, "c": 5.775, "beta": 102.45}, "sites": [["Ca", "2a", 0, 0, 0], ["Ca", "4g", 0, 0.3441, 0], ["Zn", "2d", 0, 0.5, 0.5], ["Pu", "4h", 0, 0.1643, 0.5], ["N", "4i", 0.2558, 0, 0.7148], ["N", "8j", 0.2104, 0.1784, 0.2652]]}}, "values": {"formation_energy_eV_per_atom": -1.156, "energy_above_hull_meV_per_atom": 14, "cohesive_energy_eV_per_atom": 4.73, "band_gap_eV": 1.08, "gap_is_direct": false, "least_direct_gap_eV": 1.15, "density_g_per_cm3": 7.26, "volume_Å3_per_atom": 14.44, "magnetic_order": "antiferromagnetic", "kind_of_order_is_decided_in_this_method": false, "net_moment_μB_per_formula_unit": 0.0, "formation_energy_with_spin_orbit_eV_per_atom": -1.186, "band_gap_with_spin_orbit_eV": 0.89, "dimensions_of_bonding": 3, "is_polar": false, "nearest_neighbours_Å": {"Pu–N": 1.93, "Zn–N": 1.97, "Ca–N": 2.39}, "neighbours": {"Ca1": "6 N (2 at 2.39 and 4 at 2.56 Å) [CaN₆ octahedron, angles 83 to 97°]", "Ca2": "6 N (2 at 2.46 and 4 at 2.52 Å) [CaN₆ octahedron, angles 82 to 97°]", "Zn": "6 N (2 at 1.97 and 4 at 2.75 Å, the nearest two 180° apart)", "Pu": "6 N (2 at 1.93, 2 at 2.52 and 2 at 2.64 Å, the nearest two 172° apart), 2 Zn at 3.34 Å, 4 Ca (2 at 3.37 and 2 at 3.49 Å) and 3 Pu (2 at 3.40 and 1 at 3.58 Å) [PuN₆ octahedron, uneven bonds, angles 85 to 96°]", "N1": "1 Zn at 1.97 Å, 3 Ca (1 at 2.39 and 2 at 2.52 Å) and 2 Pu at 2.52 Å", "N2": "2 Pu at 1.93 and 2.64 Å, 3 Ca (1 at 2.46, 1 at 2.52 and 1 at 2.56 Å) and 1 Zn at 2.75 Å"}, "shortest_distances_of_other_pairs_Å": {"Ca–Ca": 3.29, "Ca–Zn": 3.32}, "lowest_mixture_of_other_formulas": [{"formula": "CaPuN2", "space_group": "R-3m", "share_of_atoms": 0.583, "formation_energy_eV_per_atom": -1.448, "structure_is_from": "Alexandria"}, {"formula": "CaZn2N2", "space_group": "P-3m1", "share_of_atoms": 0.208, "formation_energy_eV_per_atom": -0.546, "structure_is_from": "the Materials Project"}, {"formula": "Ca3PuN4", "space_group": "I4/mmm", "share_of_atoms": 0.167, "formation_energy_eV_per_atom": -1.268, "structure_is_by_analogy": true}, {"formula": "N2", "space_group": "Pa-3", "share_of_atoms": 0.042, "formation_energy_eV_per_atom": -0.016, "structure_is_from": "the Materials Project"}], "energy_above_that_mixture_meV_per_atom": 14}, "notes_on_the_results": {"notes": ["Through its 6 N, each Ca shares edges with 6 Ca, 2 Zn and 4 Pu, and corners with 2 Zn and 4 Pu. Through its 6 N, Zn shares edges with 6 Ca and 6 Pu, and corners with 6 Ca. Through its 6 N, Pu shares edges with 6 Ca, 3 Zn and 3 Pu, and corners with 6 Ca.", "The formation energy is relative to fcc Ca, hcp Zn, distorted δ-Pu (not its usual form, antiferromagnetic in r²SCAN, unlike the real metal) and N₂ molecules.", "The magnetic order is undecided, since the lowest states are too close to rank with confidence.", "The gap depends on the order: in r²SCAN and on the same k-points, another state, with a net moment of 6.0 μB per formula unit, has a gap that is 0.15 eV narrower.", "Its gap is called direct or indirect in the zone of the magnetic cell, which is twice as large as the crystal's primitive cell and folds its bands. r²SCAN puts the filled 5f levels of plutonium too high and the empty ones too low, so the real gap may be much wider than r²SCAN's."]}, "run_times": {"relaxation_and_ground_state": ["The learned potential PET-OMat, first guess at the structure, which DFT may not use (12 atoms): 8 s on 4 vCPUs (AMD EPYC).", "r²SCAN single point, 7 runs (12 atoms): from 65 s (108 k-points, spin-polarised, light settings) to 1.7 min (5×5×5 k-mesh, spin-polarised, light settings) on 4 vCPUs (Intel Xeon), summing to 9.1 min.", "r²SCAN single point, 36 runs (spin-polarised): from 13 s (12 atoms, 180 k-points, light settings) to 18 min (48 atoms, 40 k-points, light settings) on 16 vCPUs, summing to 76 min.", "r²SCAN single point (48 atoms, 96 k-points, spin-polarised): 22 min on 32 vCPUs (Intel Xeon).", "r²SCAN relaxation, 4 runs (spin-polarised): from 2.6 min (12 atoms, 108 k-points, 9 steps) to 8.2 min (24 atoms, 112 k-points, 7 steps) on 16 vCPUs (Intel Xeon), summing to 19 min.", "r²SCAN relaxation (48 atoms, 16 k-points, spin-polarised, 7 steps): 16 min on 32 vCPUs (AMD EPYC).", "r²SCAN relaxation, with its SCF unconverged (48 atoms, 16 k-points, spin-polarised): 8.7 min on 16 vCPUs (Intel Xeon).", "r²SCAN single point, with its SCF unconverged (48 atoms, 96 k-points, spin-polarised): 22 min on 16 vCPUs (Intel Xeon).", "r²SCAN single point with band energies, 4 runs (24 atoms, spin-polarised): from 25 s (24 k-points, bands at 16 k-points) to 84 s (192 k-points, bands at 69 k-points) on 16 vCPUs, summing to 3.8 min.", "r²SCAN+SOC single point with band energies, 2 runs (24 atoms, 24 k-points): 6.8 min (bands at 16 k-points) and 28 min (with a search for the band edges over many further k-points) on 16 vCPUs (Intel Xeon).", "Together these used 65 vCPU-hours."]}}